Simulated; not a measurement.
{"formula": "Sc5Ga2Ge", "space_group": "I4/mcm", "property": "magnetic moments under pressure", "method": {"name": "r²SCAN, from cells of slightly less and more volume with the shape and atoms relaxed, at 0 K", "program": "dft", "known_error": "In our tests of r²SCAN on three strongly magnetic metals, the net moment's fall with pressure was within 12% of the measured one in two of them, but three times too small in YFe₂, and in 29 crystals whose d ln m/d ln V was 1 or more, another meta-GGA found no magnetic order in half, and typically differed by a factor of two in the rest."}, "caution": "The crystal's structure or ground state is in some doubt; see the notes after the results.", "structure": {"cell": {"a": 7.209, "c": 12.589}, "sites": [["Sc", "4c", 0, 0, 0], ["Sc", "16l", 0.1638, 0.6638, 0.1483], ["Ga", "8h", 0.3701, 0.8701, 0], ["Ge", "4a", 0, 0, 0.25]], "relaxed_in": "r²SCAN", "starting_structure": "a calculated one from the Alexandria database"}, "values": {"log_moment_slope_with_log_volume": 4.46, "hydrostatic_bulk_modulus_GPa": 77.6}, "ground_state": {"method": "r²SCAN", "program": "dft", "energy_above_hull_meV_per_atom": 40, "magnetic_order": "ferromagnetic", "kind_of_order_is_decided_in_this_method": false}, "notes_on_the_results": {"notes": ["With 2% less and more volume (steps of 0.02 in ln V), and the shape and atoms relaxed, in the same magnetic order, the pressure changes by +1.60 and −1.50 GPa, which is a bulk modulus of 77.6 GPa. Each 1% of volume changes a by 0.21% and c by 0.59%.", "The integral of the spin density's size, which is 0.12 μB per atom, changes by −8.93% when squeezed and by +8.92% when stretched, so d ln m/d ln V is 4.46. The net moment changes by −0.061 and +0.057 μB per formula unit.", "The remaining notes are on the crystal's structure and ground state.", "The magnetic order is undecided, since the lowest states are too close to rank with confidence. DFT often gives a metal weak moments that the real one lacks, so this one's may not be real."]}, "run_times": {"this_property": ["r²SCAN relaxation in a fixed cell, 7 runs (16 atoms, 288 k-points, spin-polarised): from 39 s (4 steps) to 2.0 min (2 steps) on 16 vCPUs, summing to 7.9 min."]}}